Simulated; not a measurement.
{"formula": "La2AgSn", "space_group": "P4/mmm", "property": "orbital make-up of the electronic states", "method": {"name": "r²SCAN, with Löwdin's projections of the states", "program": "our DFT code", "known_error": "In our tests on 61 crystals, our DFT code and VASP agreed within 0.05 eV on a centre and 1 point on a share nine times in ten, but another choice of orbitals often changes a share by 10 to 60% of itself, and typically moves a centre by 0.1 eV, or by 0.3 for an early metal's d and 0.7 for a metal's p."}, "notes": ["Our DFT code projects the states on free atoms' orbitals, made orthogonal by Löwdin's method, and our own script averages over energy, so counts and shares are approximate.", "A shell's centre is the mean energy of the middle 80% of its filled states, over all its element's atoms, and its marks are the means around their 10% and 90% points. Its count includes its share of the bonds, so a formally empty shell has one too.", "Energies are from the Fermi level, and states are counted down to −12 eV, or −17 for La 5d, Sn 5s and Sn 5p. A shell may have gaps between its marks, so its centre is a mean and needn't be a level. Weight in a distant band can pull a mark far out, and the centre too.", "Densities of states are of both spins, and are converged to about 5%, except beside narrow peaks and in dips. Those at the Fermi level are averaged over about 0.1 eV, so beside a steep edge they take in its tail.", "The rest of the states lies in shells that aren't named, such as most elements' outer s, or in no orbital, as between the atoms. Most metals' empty p shells aren't projected on, so their neighbours' counts and shares take in part of that weight.", "The d shell of La is wide enough to take in part of the neighbours' states, so its weight in the filled states and at the Fermi level can be too high.", "The f shell of La is empty in the free atom, so its count is mixed in from other states, and its weight in the filled states and at the Fermi level depends much on the projection.", "These states are calculated without spin–orbit coupling, which would split Sn 5p."], "caution": "The crystal's structure or ground state is in some doubt; see the notes after the results.", "values": {"filled_shells": {"La 5d": {"electrons_per_atom": 2.2, "centre_eV": -1.76, "lower_mark_eV": -5.3, "upper_mark_eV": -0.2}, "La 4f": {"electrons_per_atom": 0.1, "centre_eV": -1.17, "lower_mark_eV": -4.3, "upper_mark_eV": -0.2}, "Ag 4d": {"electrons_per_atom": 9.8, "centre_eV": -4.79, "lower_mark_eV": -4.9, "upper_mark_eV": -4.6}, "Sn 5s": {"electrons_per_atom": 1.4, "centre_eV": -7.09, "lower_mark_eV": -7.5, "upper_mark_eV": -5.3}, "Sn 5p": {"electrons_per_atom": 2.9, "centre_eV": -1.66, "lower_mark_eV": -3.2, "upper_mark_eV": -0.5}}, "states_at_the_fermi_level_per_eV_per_atom": 0.7, "mean_states_per_eV_per_atom_in_ranges_from_the_fermi_level": {"−1.5 to 0 eV": 0.71, "−0.3 to 0 eV": 0.86, "0 to 0.3 eV": 0.7, "0 to 1.5 eV": 1.06}, "shares_at_the_fermi_level_percent": {"La 5d": 69, "Sn 5p": 11, "La 4f": 6, "Ag 4d": 2, "Sn 5s": 1, "the rest": 11}, "states_at_the_fermi_level_per_eV_per_atom_of_its_element": {"La 5d": 0.96, "La 4f": 0.09, "Ag 4d": 0.059, "Sn 5s": 0.018, "Sn 5p": 0.3}}, "structure": {"cell": {"a": 5.369, "c": 4.114}, "sites": [["La", "2e", 0, 0.5, 0.5], ["Ag", "1a", 0, 0, 0], ["Sn", "1c", 0.5, 0.5, 0]], "relaxed_in": "r²SCAN", "starting_structure": "a calculated one from the Open Quantum Materials Database"}, "ground_state": {"method": "r²SCAN", "program": "our DFT code", "energy_above_hull_meV_per_atom": 91, "magnetic_order": "ferromagnetic", "kind_of_order_is_decided_in_this_method": false}, "notes_on_the_results": {"notes": ["Within 1.5 eV of the Fermi level the density of states, per eV and atom and averaged over about 0.1 eV, is highest (1.97) at the upper end of that range. Within 1.5 eV of the Fermi level it is lowest (0.55) at −1.15 eV.", "The remaining notes are on the crystal's structure and ground state.", "Another structure of this formula, one from the Materials Project in space group Fm-3m, lies 35 meV per atom below the crystal.", "The magnetic order is undecided, since a rougher run with opposed spins, which are slight within the atomic spheres, ended near or below parallel spins and wasn't followed up. DFT often gives a metal weak moments that the real one lacks, so this one's may not be real."]}, "run_times": {"this_property": ["Our DFT code, r²SCAN single point with density of states (4 atoms, 441 k-points, 2,304-point k-mesh for the density of states, spin-polarised): 54 s on 4 vCPUs (Intel Xeon)."]}}